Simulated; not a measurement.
{"formula": "Y2CoNi3Si4", "space_group": "P-4m2", "property": "Bader charges", "method": {"name": "r²SCAN, with Bader's analysis of the density", "program": "our DFT code", "known_error": "In our tests on over 100 crystals, our DFT code's and VASP's mean charges of an element differed by 0.01 e in the median, and by about 0.3 e at most, in perchlorates, where our DFT code's match a calculation with all the electrons."}, "notes": ["Sites are numbered by element in the order of the structure's list, and are given only where an element's atoms differ by 0.05 e or more.", "A Bader charge is not an oxidation state: in a salt it's usually smaller, and in an alloy it also counts how the atoms share the space.", "Our own script averages the atoms' charges, and gives any maximum of the density on a bond between two like atoms of a non-metal or metalloid to those atoms.", "Electrons between the atoms, as in an electride, count as an atom's unless the density has a maximum there.", "The remaining notes are on the crystal's structure and ground state.", "r²SCAN puts the magnetic metals Cr, Fe and Co too low in energy beside many of their compounds, so one that has been made can seem unstable, most of all where that element is among its competing phases.", "r²SCAN can give a metal moments that are too large, or that the real one lacks, and can choose the wrong order."], "caution": "The crystal's structure or ground state is in some doubt; see the notes after the results.", "values": {"mean_charges_e": {"Y": 1.73, "Co": -0.5, "Ni": -0.91, "Si": -0.06}, "charges_of_unlike_sites_e": {"Ni1": -0.62, "Ni2": -1.06, "Si1": 0.12, "Si2": 0.11, "Si3": -0.23}, "mean_basin_volumes_Å3": {"Y": 14.1, "Co": 14.0, "Ni": 14.9, "Si": 14.9}}, "structure": {"cell": {"a": 3.922, "c": 9.518}, "sites": [["Y", "2g", 0, 0.5, 0.251], ["Co", "1a", 0, 0, 0], ["Ni", "1b", 0.5, 0.5, 0], ["Ni", "2g", 0, 0.5, 0.6263], ["Si", "1c", 0.5, 0.5, 0.5], ["Si", "1d", 0, 0, 0.5], ["Si", "2g", 0, 0.5, 0.8716]], "relaxed_in": "r²SCAN", "starting_structure": "a calculated one from the Alexandria database"}, "ground_state": {"method": "r²SCAN", "program": "our DFT code", "energy_above_hull_meV_per_atom": 7, "magnetic_order": "antiferromagnetic", "kind_of_order_is_decided_in_this_method": false}, "notes_on_the_results": {"notes": ["The remaining notes are on the crystal's structure and ground state.", "The magnetic order is undecided, since the lowest states are too close to rank with confidence."]}, "run_times": {"this_property": ["Our DFT code, r²SCAN single point with Bader charges (20 atoms, 400 k-points, spin-polarised): 96 s on 16 vCPUs (AMD EPYC)."]}}